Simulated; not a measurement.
{"formula": "SBr3Cl", "space_group": "Pmn2_1", "property": "electric field gradients and quadrupole couplings", "method": {"name": "r²SCAN+rVV10", "program": "dft", "known_error": "In our tests on 74 crystals, 83 quadrupole couplings of various elements lay typically 10% from the measured ones, and within 25% four times in five, though small ones can be far off."}, "notes": ["The gradients are for atoms at rest. Vzz is the tensor's principal value of largest size. A coupling is the size of eQVzz/h, for the isotope's tabulated quadrupole moment Q (Stone, IAEA, INDC(NDS)-0833, 2021). A site's number counts its element's sites in the structure's order.", "The remaining notes are on the crystal's structure and ground state.", "The gap of a halide in r²SCAN+rVV10 is typically 25 to 35% too narrow, by our tests."], "caution": "Some of these results are doubtful; see the notes after them.", "values": {"sites": {"S": {"Vzz_1e21_V_per_m2": 18.0, "asymmetry": 0.88, "isotope": "33S", "quadrupole_coupling_size_MHz": 30.2, "highest_NQR_line_MHz": 16.9}, "Br1": {"Vzz_1e21_V_per_m2": -27.0, "asymmetry": 0.45, "isotope": "79Br", "quadrupole_coupling_size_MHz": 201, "highest_NQR_line_MHz": 104}, "Br2": {"Vzz_1e21_V_per_m2": 99.7, "asymmetry": 0.02, "isotope": "79Br", "quadrupole_coupling_size_MHz": 744, "highest_NQR_line_MHz": 372}, "Cl": {"Vzz_1e21_V_per_m2": 39.6, "asymmetry": 0.06, "Vzz_axis": "towards a neighbouring S", "isotope": "35Cl", "quadrupole_coupling_size_MHz": 78.2, "highest_NQR_line_MHz": 39.1}}}, "structure": {"cell": {"a": 7.741, "b": 8.243, "c": 4.969}, "sites": [["S", "2a", 0, 0.1843, 0], ["Br", "2a", 0, 0.8066, 0.1499], ["Br", "4b", 0.2317, 0.1928, 0.2952], ["Cl", "2a", 0, 0.4131, 0.8559]], "relaxed_in": "r²SCAN+rVV10", "starting_structure": "a calculated one from the Alexandria database"}, "ground_state": {"method": "r²SCAN+rVV10", "program": "dft", "energy_above_hull_meV_per_atom": 16, "magnetic_order": "none"}, "notes_on_the_results": {"notes": ["Among the atoms of Cl, Vzz lies along 2 different directions.", "By Löwdin's projections, Cl's p orbital along the axis of Vzz holds 1.24 electrons, and the two across it 1.93 each on average. These counts move charge from anions to cations, so they compare only between sites with like neighbours, and to about 0.03 electron. In our tests such counts followed large changes of a gradient, but not always those of about 10%.", "Where the asymmetry is near 1, Vzz's sign and axis say little.", "The remaining notes are on the crystal's structure and ground state.", "The crystal's relaxation moved far from the starting structure.", "Another structure of this formula, one from Alexandria in space group Ama2, lies 15 meV per atom below the crystal."]}, "run_times": {"this_property": ["r²SCAN+rVV10 single point with electric field gradients (10 atoms, 128 k-points): 50 s on 4 vCPUs (Intel Xeon).", "r²SCAN+rVV10 single point (10 atoms, 128 k-points): 58 s on 4 vCPUs (Intel Xeon).", "Together these used 7.2 vCPU-minutes."]}}